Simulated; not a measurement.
{"material": "amorphous Sn₀.₇Zr₀.₃O₂ on Si", "family": "amorphous insulators on silicon, germanium and other cubic channels", "design": {"channel": "Si", "host": "Sn", "guest": "Zr", "share": 0.3, "nitrogen": 0}, "what": "one periodic stack of amorphous Sn₀.₇Zr₀.₃O₂ and Si(001), with two interfaces", "formula": "Sn28Zr12O96Si88", "method": "A stack is periodic, with two abrupt interfaces on Si(001), and has no native oxide, interlayer, hydrogen or fixed charge. The insulator has just enough extra anions to take the electrons of the faces' cut bonds. The insulator was melted and quenched between the faces by the learned potential PET-MAD, with every mass set to 25 u, under restraints that keep the channel whole, its back bonds free of anions, the anions apart and the film unpolarised. Then r²SCAN relaxed it for up to about eight steps at one k-point, with the channel's inner planes held, and lined up the two sides by the potentials at their atoms. The insulator's edges are medians over 6 cells of the glass alone, which PET-MAD quenched and r²SCAN relaxed. They are from PBE0 with 1/ε∞ of exact exchange, in one snapshot of PET-MAD's zero-point and 300 K vibrations. The channel's edges are HSE06's at r²SCAN's lattice, with the valence edge raised as spin–orbit coupling raises r²SCAN's. The code is our DFT code, but for the channel's lattice and spin–orbit shift and the glass's ε∞, which are VASP's.", "check_against_measurements": {"summary": "This method failed its check, against internal photoemission from one group on 12 channels and photoemission from seven groups on silicon. Between channels, a change in the insulator's conduction edge over the channel's valence edge was 0.68 eV off (root mean square), where 0.5 was allowed and predicting no change gives 0.70. A change of insulator was 0.69 eV off for electrons, against 0.64, and 0.87 for holes, against 0.92. Without silica, both were about twice as far off as predicting no change. Against internal photoemission, the conduction edges of insulators other than silica lay 0.5 eV too low on silicon, on average, and 0.5 eV too high on germanium. Barriers for holes were 0.7 eV too high on average, and Al₂O₃'s and HfO₂'s on silicon 0.9 to 2.3 eV too high. Nine of the alloy channels weren't compared, SiGe among them. The channel's gap, which the barrier for electrons subtracts, is unchecked, as are the density, the permittivity and the bonds.", "properties": {}}, "caveats": ["The potential feels no long-range field, and it sets where the ions near the interface end up, and so the interface's dipole. Melting eight pairs again in r²SCAN moved their mean barriers by up to 0.7 eV, and the standard errors leave that out.", "A stack has a gap if r²SCAN gives it over 0.3 eV at its one k-point. The others are averaged in, and the mean is unsound if they are the majority.", "By our own rule, a cell is partly crystallised if its cations' strongest Bragg peak is over half a perfect crystal's. Glassy ones have 0.15 to 0.4 of it, and some lie between.", "The hybrid's gaps of these glasses can miss those of real films by about 2 eV either way. Silica's is 9.9 eV against a measured 8.9 (Afanas'ev and Stesmans, 2000)."], "this_stack": {"electron_barrier_ev": null, "hole_barrier_ev": null, "r2scan_gap_at_one_k_point_ev": 0.114}, "mean_of_all_stacks": {"electron_barrier_ev": null, "hole_barrier_ev": null, "percent_with_a_gap": 10.0}, "partly_crystallised": false, "strongest_bragg_peak_of_the_cations": 0.19, "mean_atom_of_the_channel_faces": {"bonds_to_insulator_anions": 2.062, "bonds_to_insulator_cations": 0.0, "bonds_along_the_face": 0.0, "share_with_under_four_bonds": 0.0}, "largest_force_left_ev_angstrom": 1.599, "quench_ps": 14.7, "structure_from_learned_potential": {"lattice_angstrom": [[10.88, 0.0, 0.0], [0.0, 10.88, 0.0], [0.0, 0.0, 31.738]], "sites_fractional": [["Si", 0.9835, 0.975, 0.4293], ["Si", 0.2583, 0.2673, 0.4282], ["Si", 0.9773, 0.465, 0.427], ["Si", 0.2888, 0.7704, 0.4328], ["Si", 0.4815, 0.9924, 0.4404], ["Si", 0.7579, 0.2684, 0.4356], ["Si", 0.4668, 0.4733, 0.4357], ["Si", 0.7634, 0.7764, 0.4308], ["Si", 0.1215, 0.371, 0.3823], ["Si", 0.3721, 0.1264, 0.385], ["Si", 0.1325, 0.8688, 0.3889], ["Si", 0.3819, 0.6244, 0.3877], ["Si", 0.6166, 0.3721, 0.3905], ["Si", 0.8709, 0.1257, 0.3901], ["Si", 0.618, 0.8824, 0.3867], ["Si", 0.8687, 0.6219, 0.3893], ["Si", 0.9954, 0.2435, 0.3429], ["Si", 0.2479, 0.9981, 0.3435], ["Si", 0.0002, 0.7457, 0.3454], ["Si", 0.2503, 0.5035, 0.3436], ["Si", 0.5006, 0.2489, 0.3437], ["Si", 0.7487, 0.0026, 0.3443], ["Si", 0.5024, 0.75, 0.3435], ["Si", 0.7434, 0.4983, 0.3454], ["Si", 0.125, 0.125, 0.2999], ["Si", 0.375, 0.375, 0.2999], ["Si", 0.125, 0.625, 0.2999], ["Si", 0.375, 0.875, 0.2999], ["Si", 0.625, 0.125, 0.2999], ["Si", 0.875, 0.375, 0.2999], ["Si", 0.625, 0.625, 0.2999], ["Si", 0.875, 0.875, 0.2999], ["Si", 0.0, 0.0, 0.2571], ["Si", 0.25, 0.25, 0.2571], ["Si", 0.0, 0.5, 0.2571], ["Si", 0.25, 0.75, 0.2571], ["Si", 0.5, 0.0, 0.2571], ["Si", 0.75, 0.25, 0.2571], ["Si", 0.5, 0.5, 0.2571], ["Si", 0.75, 0.75, 0.2571], ["Si", 0.125, 0.375, 0.2142], ["Si", 0.375, 0.125, 0.2142], ["Si", 0.125, 0.875, 0.2142], ["Si", 0.375, 0.625, 0.2142], ["Si", 0.625, 0.375, 0.2142], ["Si", 0.875, 0.125, 0.2142], ["Si", 0.625, 0.875, 0.2142], ["Si", 0.875, 0.625, 0.2142], ["Si", 0.0, 0.25, 0.1714], ["Si", 0.25, 0.0, 0.1714], ["Si", 0.0, 0.75, 0.1714], ["Si", 0.25, 0.5, 0.1714], ["Si", 0.5, 0.25, 0.1714], ["Si", 0.75, 0.0, 0.1714], ["Si", 0.5, 0.75, 0.1714], ["Si", 0.75, 0.5, 0.1714], ["Si", 0.125, 0.125, 0.1285], ["Si", 0.375, 0.375, 0.1285], ["Si", 0.125, 0.625, 0.1285], ["Si", 0.375, 0.875, 0.1285], ["Si", 0.625, 0.125, 0.1285], ["Si", 0.875, 0.375, 0.1285], ["Si", 0.625, 0.625, 0.1285], ["Si", 0.875, 0.875, 0.1285], ["Si", 0.0035, 0.9965, 0.086], ["Si", 0.254, 0.2484, 0.0857], ["Si", 0.0007, 0.5007, 0.0857], ["Si", 0.2501, 0.7503, 0.0846], ["Si", 0.5, 0.003, 0.0842], ["Si", 0.7491, 0.2515, 0.0849], ["Si", 0.501, 0.5017, 0.085], ["Si", 0.7473, 0.7541, 0.0865], ["Si", 0.1319, 0.3791, 0.0447], ["Si", 0.3802, 0.1293, 0.0399], ["Si", 0.1286, 0.8749, 0.0407], ["Si", 0.3784, 0.6307, 0.0418], ["Si", 0.6292, 0.3796, 0.0411], ["Si", 0.8787, 0.1247, 0.0453], ["Si", 0.6299, 0.8829, 0.0421], ["Si", 0.8751, 0.6301, 0.0456], ["Si", 0.0237, 0.2328, 0.005], ["Si", 0.232, 0.0236, 0.9976], ["Si", 0.9767, 0.7681, 0.0002], ["Si", 0.2725, 0.4848, 0.9999], ["Si", 0.4851, 0.2801, 0.9967], ["Si", 0.7788, 0.9873, 0.9987], ["Si", 0.5229, 0.7411, 0.9991], ["Si", 0.7348, 0.5319, 0.9999], ["Zr", 0.1931, 0.5471, 0.5068], ["Zr", 0.1807, 0.3229, 0.6758], ["Sn", 0.7667, 0.6274, 0.9043], ["O", 0.2883, 0.4229, 0.6309], ["Sn", 0.3003, 0.0621, 0.6769], ["O", 0.9914, 0.9218, 0.5954], ["O", 0.1348, 0.7124, 0.7339], ["O", 0.803, 0.3823, 0.7848], ["O", 0.4168, 0.6726, 0.6716], ["O", 0.0967, 0.3926, 0.896], ["O", 0.2425, 0.5679, 0.8679], ["O", 0.0822, 0.0777, 0.7689], ["O", 0.3454, 0.5321, 0.5534], ["Sn", 0.7526, 0.9404, 0.812], ["Sn", 0.5311, 0.5649, 0.5417], ["Sn", 0.434, 0.3706, 0.7453], ["Zr", 0.5793, 0.7149, 0.7817], ["O", 0.2059, 0.9302, 0.5411], ["O", 0.0249, 0.1448, 0.5557], ["O", 0.3807, 0.8451, 0.8749], ["Zr", 0.0571, 0.9308, 0.8671], ["O", 0.2114, 0.5396, 0.9585], ["Zr", 0.7762, 0.4109, 0.7188], ["O", 0.7037, 0.8642, 0.7565], ["Zr", 0.0973, 0.5993, 0.9112], ["O", 0.3344, 0.2352, 0.7038], ["O", 0.2629, 0.3072, 0.8179], ["O", 0.6944, 0.2273, 0.4799], ["Sn", 0.2743, 0.366, 0.8773], ["O", 0.9614, 0.4745, 0.5989], ["O", 0.1403, 0.7747, 0.8903], ["O", 0.6654, 0.6525, 0.7212], ["O", 0.9013, 0.7474, 0.675], ["O", 0.3807, 0.8819, 0.4489], ["Sn", 0.555, 0.8207, 0.8959], ["Sn", 0.3282, 0.6081, 0.6172], ["Zr", 0.6555, 0.1518, 0.9106], ["O", 0.1752, 0.2075, 0.4649], ["O", 0.5044, 0.7457, 0.5382], ["O", 0.0691, 0.4796, 0.6823], ["O", 0.9641, 0.2899, 0.9637], ["O", 0.5203, 0.0191, 0.552], ["Sn", 0.5709, 0.4613, 0.8529], ["O", 0.1292, 0.1362, 0.6807], ["O", 0.1428, 0.8267, 0.8104], ["O", 0.3459, 0.1657, 0.6193], ["O", 0.6245, 0.6319, 0.9941], ["O", 0.311, 0.7822, 0.5909], ["Sn", 0.8324, 0.063, 0.7143], ["O", 0.8779, 0.8713, 0.4352], ["O", 0.9329, 0.905, 0.7366], ["O", 0.346, 0.3823, 0.448], ["O", 0.8803, 0.8797, 0.9903], ["Sn", 0.1158, 0.2353, 0.7936], ["Zr", 0.3537, 0.9869, 0.582], ["O", 0.8691, 0.3691, 0.4416], ["O", 0.2564, 0.6884, 0.474], ["O", 0.0578, 0.5115, 0.8056], ["O", 0.5587, 0.5369, 0.7964], ["O", 0.8082, 0.2587, 0.8934], ["O", 0.0819, 0.2701, 0.6206], ["O", 0.3769, 0.3814, 0.9887], ["O", 0.1432, 0.6634, 0.6283], ["O", 0.61, 0.2791, 0.8464], ["Zr", 0.1205, 0.7957, 0.5806], ["O", 0.2598, 0.9155, 0.718], ["O", 0.0086, 0.0631, 0.907], ["O", 0.0259, 0.0025, 0.477], ["O", 0.4309, 0.1255, 0.4623], ["O", 0.7952, 0.5116, 0.6623], ["Zr", 0.3344, 0.3084, 0.5771], ["Zr", 0.6344, 0.8555, 0.524], ["O", 0.4389, 0.4189, 0.891], ["O", 0.5921, 0.4258, 0.7004], ["O", 0.7804, 0.1004, 0.7752], ["Sn", 0.9684, 0.5937, 0.6468], ["O", 0.2082, 0.0266, 0.8527], ["O", 0.9028, 0.0381, 0.655], ["O", 0.0714, 0.6482, 0.539], ["O", 0.4404, 0.965, 0.65], ["O", 0.5133, 0.5417, 0.6087], ["O", 0.7553, 0.4856, 0.8602], ["Sn", 0.8842, 0.5745, 0.5511], ["O", 0.1805, 0.374, 0.5414], ["O", 0.0661, 0.505, 0.4654], ["O", 0.5832, 0.6303, 0.8857], ["O", 0.9192, 0.9045, 0.8289], ["O", 0.7879, 0.5122, 0.9529], ["O", 0.7345, 0.0552, 0.9567], ["O", 0.7078, 0.6006, 0.5509], ["Sn", 0.7816, 0.2344, 0.8257], ["O", 0.9095, 0.7073, 0.5965], ["O", 0.7175, 0.7513, 0.4781], ["Sn", 0.8809, 0.5379, 0.8162], ["O", 0.2985, 0.1436, 0.5435], ["O", 0.6534, 0.7522, 0.6405], ["Sn", 0.988, 0.2414, 0.9032], ["O", 0.5189, 0.5223, 0.4801], ["Sn", 0.6164, 0.5772, 0.661], ["O", 0.2886, 0.2093, 0.9099], ["Sn", 0.8325, 0.7376, 0.7342], ["O", 0.5197, 0.0171, 0.9022], ["Sn", 0.5581, 0.8579, 0.6797], ["Sn", 0.5443, 0.1618, 0.5106], ["O", 0.7883, 0.6852, 0.7963], ["Sn", 0.0152, 0.3289, 0.5638], ["O", 0.9353, 0.6159, 0.8764], ["Sn", 0.3341, 0.036, 0.8974], ["O", 0.7108, 0.9596, 0.6787], ["O", 0.0081, 0.6933, 0.9585], ["O", 0.4801, 0.8157, 0.7337], ["O", 0.824, 0.2456, 0.7051], ["O", 0.7414, 0.8998, 0.5717], ["Sn", 0.1096, 0.9038, 0.7553], ["O", 0.734, 0.8051, 0.9129], ["O", 0.1268, 0.1294, 0.9934], ["O", 0.4966, 0.3103, 0.5458], ["O", 0.9073, 0.559, 0.7387], ["O", 0.3759, 0.7071, 0.7903], ["O", 0.4837, 0.796, 0.9549], ["Zr", 0.8245, 0.8707, 0.6252], ["Sn", 0.3212, 0.7127, 0.7267], ["Sn", 0.1495, 0.0861, 0.511], ["O", 0.2767, 0.9717, 0.9532], ["O", 0.1085, 0.3351, 0.7409], ["O", 0.6047, 0.8377, 0.8313], ["Sn", 0.2715, 0.7335, 0.8425], ["O", 0.9744, 0.2394, 0.8343], ["O", 0.5533, 0.2398, 0.9543], ["O", 0.9011, 0.4091, 0.5243], ["O", 0.7284, 0.0704, 0.8548], ["O", 0.5961, 0.9812, 0.4753], ["Sn", 0.0524, 0.0837, 0.622], ["O", 0.289, 0.5187, 0.7305], ["O", 0.2034, 0.9749, 0.6253], ["Sn", 0.0989, 0.5253, 0.7447]]}, "structure_after_r2scan": {"lattice_angstrom": [[10.88, 0.0, 0.0], [0.0, 10.88, 0.0], [0.0, 0.0, 31.738]], "sites_fractional": [["Si", 0.9836, 0.9757, 0.4287], ["Si", 0.2434, 0.2879, 0.4284], ["Si", 0.9685, 0.4664, 0.4269], ["Si", 0.2824, 0.7644, 0.4298], ["Si", 0.5002, 0.9565, 0.4354], ["Si", 0.753, 0.2676, 0.4334], ["Si", 0.4647, 0.4761, 0.4351], ["Si", 0.765, 0.7765, 0.4299], ["Si", 0.1111, 0.3785, 0.3813], ["Si", 0.3696, 0.1505, 0.3925], ["Si", 0.131, 0.8708, 0.3884], ["Si", 0.38, 0.6219, 0.3865], ["Si", 0.6138, 0.3735, 0.3903], ["Si", 0.8713, 0.1258, 0.3905], ["Si", 0.6235, 0.8741, 0.3836], ["Si", 0.8671, 0.624, 0.3895], ["Si", 0.9933, 0.2427, 0.3424], ["Si", 0.2551, 0.0036, 0.3467], ["Si", 0.0, 0.7467, 0.3451], ["Si", 0.2487, 0.5024, 0.3426], ["Si", 0.5006, 0.2499, 0.3438], ["Si", 0.7511, 0.0044, 0.3437], ["Si", 0.4999, 0.7467, 0.342], ["Si", 0.743, 0.499, 0.3453], ["Si", 0.125, 0.125, 0.2999], ["Si", 0.375, 0.375, 0.2999], ["Si", 0.125, 0.625, 0.2999], ["Si", 0.375, 0.875, 0.2999], ["Si", 0.625, 0.125, 0.2999], ["Si", 0.875, 0.375, 0.2999], ["Si", 0.625, 0.625, 0.2999], ["Si", 0.875, 0.875, 0.2999], ["Si", 0.0, 0.0, 0.2571], ["Si", 0.25, 0.25, 0.2571], ["Si", 0.0, 0.5, 0.2571], ["Si", 0.25, 0.75, 0.2571], ["Si", 0.5, 0.0, 0.2571], ["Si", 0.75, 0.25, 0.2571], ["Si", 0.5, 0.5, 0.2571], ["Si", 0.75, 0.75, 0.2571], ["Si", 0.125, 0.375, 0.2142], ["Si", 0.375, 0.125, 0.2142], ["Si", 0.125, 0.875, 0.2142], ["Si", 0.375, 0.625, 0.2142], ["Si", 0.625, 0.375, 0.2142], ["Si", 0.875, 0.125, 0.2142], ["Si", 0.625, 0.875, 0.2142], ["Si", 0.875, 0.625, 0.2142], ["Si", 0.0, 0.25, 0.1714], ["Si", 0.25, 0.0, 0.1714], ["Si", 0.0, 0.75, 0.1714], ["Si", 0.25, 0.5, 0.1714], ["Si", 0.5, 0.25, 0.1714], ["Si", 0.75, 0.0, 0.1714], ["Si", 0.5, 0.75, 0.1714], ["Si", 0.75, 0.5, 0.1714], ["Si", 0.125, 0.125, 0.1285], ["Si", 0.375, 0.375, 0.1285], ["Si", 0.125, 0.625, 0.1285], ["Si", 0.375, 0.875, 0.1285], ["Si", 0.625, 0.125, 0.1285], ["Si", 0.875, 0.375, 0.1285], ["Si", 0.625, 0.625, 0.1285], ["Si", 0.875, 0.875, 0.1285], ["Si", 0.0028, 0.997, 0.0862], ["Si", 0.2517, 0.2495, 0.0852], ["Si", 0.0005, 0.4999, 0.0853], ["Si", 0.2505, 0.75, 0.0842], ["Si", 0.4992, 0.0024, 0.0839], ["Si", 0.7488, 0.2514, 0.0848], ["Si", 0.5002, 0.5021, 0.0845], ["Si", 0.7468, 0.7527, 0.0865], ["Si", 0.1278, 0.3771, 0.0427], ["Si", 0.3761, 0.1276, 0.0393], ["Si", 0.1271, 0.8751, 0.0407], ["Si", 0.3751, 0.6278, 0.0401], ["Si", 0.6282, 0.3789, 0.0404], ["Si", 0.8771, 0.1234, 0.0449], ["Si", 0.6267, 0.8782, 0.0415], ["Si", 0.8719, 0.6269, 0.0449], ["Si", 0.0184, 0.2309, 0.0037], ["Si", 0.2251, 0.0251, 0.9977], ["Si", 0.9762, 0.7661, 0.0021], ["Si", 0.271, 0.4793, 0.9985], ["Si", 0.4825, 0.278, 0.9981], ["Si", 0.7801, 0.9792, 0.0012], ["Si", 0.5204, 0.7372, 0.9986], ["Si", 0.7311, 0.531, 0.999], ["Zr", 0.1943, 0.5419, 0.5042], ["Zr", 0.1819, 0.3138, 0.6769], ["Sn", 0.7513, 0.6227, 0.9044], ["O", 0.2874, 0.4168, 0.6294], ["Sn", 0.3021, 0.0541, 0.6758], ["O", 0.9937, 0.9172, 0.5955], ["O", 0.1302, 0.7172, 0.7322], ["O", 0.8218, 0.3903, 0.7818], ["O", 0.4113, 0.68, 0.6707], ["O", 0.0833, 0.3954, 0.893], ["O", 0.242, 0.5682, 0.8686], ["O", 0.0795, 0.0807, 0.7678], ["O", 0.3484, 0.5241, 0.5527], ["Sn", 0.7427, 0.9522, 0.8124], ["Sn", 0.5348, 0.5518, 0.5409], ["Sn", 0.4506, 0.3951, 0.7505], ["Zr", 0.5701, 0.7315, 0.7814], ["O", 0.2089, 0.9319, 0.5411], ["O", 0.0405, 0.141, 0.5563], ["O", 0.3702, 0.8487, 0.8741], ["Zr", 0.0457, 0.9327, 0.8679], ["O", 0.2127, 0.5249, 0.9543], ["Zr", 0.7888, 0.4079, 0.7175], ["O", 0.7025, 0.8687, 0.7575], ["Zr", 0.0896, 0.5981, 0.9129], ["O", 0.3342, 0.2241, 0.6991], ["O", 0.2548, 0.3131, 0.8191], ["O", 0.6829, 0.2187, 0.4766], ["Sn", 0.268, 0.3719, 0.8791], ["O", 0.9703, 0.4738, 0.5991], ["O", 0.1286, 0.7727, 0.8894], ["O", 0.6545, 0.6822, 0.7131], ["O", 0.8969, 0.7467, 0.6728], ["O", 0.381, 0.8719, 0.4454], ["Sn", 0.5417, 0.8206, 0.8962], ["Sn", 0.3295, 0.6037, 0.6169], ["Zr", 0.6526, 0.1403, 0.9156], ["O", 0.1723, 0.2155, 0.4655], ["O", 0.5126, 0.7338, 0.5392], ["O", 0.0772, 0.4794, 0.6817], ["O", 0.9512, 0.288, 0.9626], ["O", 0.5251, 0.0156, 0.5527], ["Sn", 0.5621, 0.4664, 0.8457], ["O", 0.1288, 0.1256, 0.6802], ["O", 0.1311, 0.8284, 0.8103], ["O", 0.341, 0.1573, 0.6128], ["O", 0.623, 0.6309, 0.9876], ["O", 0.312, 0.7744, 0.588], ["Sn", 0.8279, 0.059, 0.7126], ["O", 0.8747, 0.8758, 0.4364], ["O", 0.9312, 0.9057, 0.7341], ["O", 0.3344, 0.3981, 0.4502], ["O", 0.8803, 0.8745, 0.9876], ["Sn", 0.1115, 0.2353, 0.7951], ["Zr", 0.3565, 0.9827, 0.5807], ["O", 0.8624, 0.3689, 0.4425], ["O", 0.2521, 0.6853, 0.4722], ["O", 0.0558, 0.5316, 0.804], ["O", 0.5374, 0.5455, 0.7886], ["O", 0.7868, 0.2637, 0.8899], ["O", 0.0722, 0.2637, 0.6235], ["O", 0.3774, 0.3792, 0.9858], ["O", 0.1457, 0.6631, 0.6277], ["O", 0.5997, 0.3077, 0.8148], ["Zr", 0.1219, 0.7914, 0.5795], ["O", 0.2551, 0.9146, 0.7177], ["O", 0.9881, 0.0695, 0.9031], ["O", 0.0317, 0.0023, 0.4761], ["O", 0.4433, 0.1032, 0.4358], ["O", 0.7991, 0.508, 0.6595], ["Zr", 0.3373, 0.3087, 0.5746], ["Zr", 0.6342, 0.8522, 0.525], ["O", 0.4457, 0.3936, 0.8838], ["O", 0.6047, 0.4366, 0.7037], ["O", 0.7782, 0.1036, 0.7729], ["Sn", 0.9728, 0.5935, 0.6471], ["O", 0.1977, 0.0276, 0.8534], ["O", 0.8973, 0.036, 0.6528], ["O", 0.074, 0.6439, 0.5379], ["O", 0.4428, 0.9593, 0.6486], ["O", 0.5134, 0.533, 0.6095], ["O", 0.7438, 0.4859, 0.857], ["Sn", 0.8893, 0.5674, 0.5511], ["O", 0.1829, 0.3659, 0.5417], ["O", 0.0591, 0.5025, 0.466], ["O", 0.57, 0.6315, 0.8794], ["O", 0.9068, 0.9076, 0.829], ["O", 0.7851, 0.5074, 0.9511], ["O", 0.7353, 0.0436, 0.9573], ["O", 0.7111, 0.579, 0.5528], ["Sn", 0.7704, 0.2437, 0.8221], ["O", 0.9123, 0.7036, 0.595], ["O", 0.7127, 0.7544, 0.4772], ["Sn", 0.8798, 0.544, 0.8174], ["O", 0.3229, 0.139, 0.5338], ["O", 0.6496, 0.75, 0.6333], ["Sn", 0.9698, 0.2488, 0.9023], ["O", 0.5267, 0.5199, 0.4788], ["Sn", 0.6259, 0.576, 0.658], ["O", 0.277, 0.2123, 0.9094], ["Sn", 0.8283, 0.7409, 0.7325], ["O", 0.5107, 0.0174, 0.9023], ["Sn", 0.5575, 0.8431, 0.6779], ["Sn", 0.536, 0.1563, 0.5085], ["O", 0.7767, 0.6763, 0.7917], ["Sn", 0.019, 0.3235, 0.566], ["O", 0.9233, 0.6165, 0.8766], ["Sn", 0.324, 0.0389, 0.8985], ["O", 0.7092, 0.9493, 0.6777], ["O", 0.0119, 0.6889, 0.9602], ["O", 0.4749, 0.8267, 0.7334], ["O", 0.8246, 0.241, 0.7023], ["O", 0.7518, 0.8989, 0.5687], ["Sn", 0.1051, 0.9061, 0.7554], ["O", 0.7222, 0.8014, 0.9096], ["O", 0.1202, 0.1294, 0.9887], ["O", 0.4995, 0.3127, 0.5428], ["O", 0.9096, 0.566, 0.7327], ["O", 0.3681, 0.7235, 0.791], ["O", 0.4749, 0.7917, 0.9542], ["Zr", 0.8235, 0.8678, 0.6236], ["Sn", 0.3169, 0.722, 0.7269], ["Sn", 0.1559, 0.0861, 0.5092], ["O", 0.2667, 0.9699, 0.9525], ["O", 0.1097, 0.3366, 0.7415], ["O", 0.5964, 0.8463, 0.8308], ["Sn", 0.2602, 0.7358, 0.843], ["O", 0.9628, 0.2428, 0.833], ["O", 0.55, 0.2344, 0.9549], ["O", 0.9051, 0.3989, 0.5258], ["O", 0.6995, 0.0875, 0.8506], ["O", 0.5818, 0.9806, 0.478], ["Sn", 0.0539, 0.0759, 0.6227], ["O", 0.2926, 0.5319, 0.7333], ["O", 0.2064, 0.9668, 0.6249], ["Sn", 0.101, 0.5289, 0.7438]]}, "definitions": "The barrier for holes is the channel's valence edge less the insulator's, and that for electrons is the insulator's conduction edge less the channel's. By our own rule, the glass's valence edge passes over one filled level for every 20 anions, which in oxides usually puts it 0.2 to 0.7 eV under the highest, and with nitrogen can put it further. Its conduction edge passes over up to as many empty levels that are spread over fewer than ten atoms.", "notes_on_the_results": {"why_null": "Most of this design's stacks have no gap, so charge can cross their interfaces and pin the line-up. The mean barriers are left null, as are those of each stack with no gap."}, "run_times": ["r²SCAN and HSE06 on the channel's crystal in our DFT code (8 atoms): 26 s on 16 vCPUs (Intel Xeon).", "melt, quench and vibrations of the glass with PET-MAD, 6 runs (108 atoms): 1,077 to 2,449 s each on 4 vCPUs (AMD EPYC, Intel Xeon).", "r²SCAN relaxation of the glass in our DFT code, 6 runs (108 atoms): 269 to 759 s each on 16 vCPUs (AMD EPYC, Intel Xeon).", "levels of the glass in our DFT code, once with HSE06 and twice with dielectric-dependent PBE0, 6 runs (108 atoms): 345 to 586 s each on 16 vCPUs (AMD EPYC, Intel Xeon).", "melt and quench of the insulator on the channel with PET-MAD, 10 runs (224 atoms): 591 to 1,166 s each on 16 vCPUs (AMD EPYC, Intel Xeon).", "r²SCAN relaxation of the stack in our DFT code, 10 runs (224 atoms): 145 to 538 s each on 16 vCPUs (AMD EPYC, Intel Xeon)."]}